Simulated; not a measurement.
{"formula": "TiAl", "space_group": "P4/mmm", "property": "relaxed structure and ground state", "method": {"name": "vdW-DF-cx", "program": "VASP 6.6.1", "in_general": "The crystal is relaxed with density functional theory in VASP, a plane-wave PAW code, using vdW-DF-cx, a nonlocal van der Waals functional, with spin. DFT starts from a learned potential's guess (PET-MAD or PET-OMat) where that lies near the starting structure, and from the starting structure too where the guess goes far. A few collinear magnetic orders are tried wherever a moment survives, and the relaxation keeps the starting symmetry unless such an order lowers it. All this is at 0 K, for perfectly ordered crystals, without zero-point energy, spin–orbit coupling or a Hubbard U. VASP gives the energies, forces and stresses, and our own optimiser moves the atoms and the cell, with the stress corrected for the finite cutoff."}, "structure": {"cell": {"a": 2.801, "c": 4.054}, "sites": [["Ti", "1a", 0, 0, 0], ["Al", "1d", 0.5, 0.5, 0.5]], "relaxed_in": "vdW-DF-cx", "starting_structure": "a calculated one from the Materials Project", "before_relaxation": {"space_group": "P4/mmm", "cell": {"a": 2.811, "c": 4.066}, "sites": [["Ti", "1a", 0, 0, 0], ["Al", "1d", 0.5, 0.5, 0.5]]}}, "values": {"volume_Å3_per_atom": 15.9, "density_g_per_cm3": 3.91, "formation_energy_eV_per_atom": -0.405, "band_gap_eV": 0.0, "magnetic_order": "none"}, "notes_on_the_results": {"notes": ["Relaxed TiAl: space group P4/mmm, 2 atoms in the primitive cell, 15.90 Å³ per atom, 3.91 g/cm³", "Neighbours: Ti has 4 Ti at 2.80 Å and 8 Al at 2.83 Å [cuboctahedron]. Al has 4 Al at 2.80 Å and 8 Ti at 2.83 Å [cuboctahedron].", "Formation energy: −0.405 eV per atom, from ω-Ti (space group P6/mmm; vdW-DF-cx puts this form 14 meV per atom lower than hcp Ti) and fcc Al (space group Fm-3m).", "Magnetism: no moments. No lower state came from starting with parallel or opposed spins.", "Band gap (vdW-DF-cx): none, so it is a metal. The density of states at the Fermi level, averaged over about 0.1 eV, is 0.88 per eV per atom."]}, "run_times": {"this_calculation": ["VASP, vdW-DF-cx single point, 9 runs (light settings): from 10 s (2 atoms, 150 k-points, spin-polarised) to 36 s (4 atoms, 600 k-points, spin-polarised) on 16 vCPUs, summing to 3.1 min.", "The learned potential PET-OMat, finite-difference Hessian to precondition DFT's relaxation, 2 runs (2 atoms): 11 s each on 4 vCPUs (AMD EPYC).", "VASP, vdW-DF-cx relaxation, 2 runs (2 atoms, 3 steps): 35 s (1,372 k-points) and 69 s (3,388 k-points) on 16 vCPUs.", "VASP, vdW-DF-cx single point with band energies (2 atoms, 1,372 k-points, bands at 298 k-points): 26 s on 16 vCPUs (AMD EPYC).", "Together these used 87 vCPU-minutes."]}}